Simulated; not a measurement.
{"formula": "C18H16FNO", "space_group": "P2_1", "property": "orbital make-up of the electronic states", "method": {"name": "r²SCAN+rVV10, with Löwdin's projections of the states", "program": "our DFT code", "known_error": "In our tests on 61 crystals, our DFT code and VASP agreed within 0.05 eV on a centre and 1 point on a share nine times in ten, but another choice of orbitals often changes a share by 10 to 60% of itself, and typically moves a centre by 0.1 eV, or by 0.3 for an early metal's d and 0.7 for a metal's p."}, "notes": ["Our DFT code projects the states on free atoms' orbitals, made orthogonal by Löwdin's method, and our own script averages over energy, so counts and shares are approximate.", "A shell's centre is the mean energy of the middle 80% of its filled states, over all its element's atoms, and its marks are the means around their 10% and 90% points. Its count includes its share of the bonds, so a formally empty shell has one too.", "What a shell has below the lowest energy that is counted, as in the 2s bands of N, O and F, is left out, so its count can be short.", "Energies are from the valence-band top, and states are counted down to −12 eV. A shell may have gaps between its marks, so its centre is a mean and needn't be a level. Weight in a distant band can pull a mark far out, and the centre too.", "The shares of the highest filled and the lowest empty state are means over any states that are degenerate with them. Those within 0.3 eV can differ, since a flatter band nearby can outweigh that state.", "The rest of the states lies in shells that aren't named, such as most elements' outer s, or in no orbital, as between the atoms.", "The remaining notes are on the crystal's structure and ground state.", "In a crystal of molecules, the gap in r²SCAN+rVV10 was typically 35 to 45% narrower than by G₀W₀ in our tests."], "structure": {"cell": {"a": 5.286, "b": 7.862, "c": 16.139, "beta": 95.69}, "sites": [["C", "2a", 0.015, -0.0064, 0.4665], ["C", "2a", 0.0158, 0.4575, 0.2307], ["C", "2a", 0.0382, 0.8552, 0.1688], ["C", "2a", 0.0468, 0.9123, 0.3207], ["C", "2a", 0.06, 0.5475, 0.1594], ["C", "2a", 0.1021, -0.0064, 0.5506], ["C", "2a", 0.1451, 0.7636, 0.0335], ["C", "2a", 0.1497, 0.91, 0.4081], ["C", "2a", 0.152, 0.8426, 0.2568], ["C", "2a", 0.169, 0.3206, 0.2572], ["C", "2a", 0.2339, 0.8851, 0.1047], ["C", "2a", 0.2545, 0.5, 0.1113], ["C", "2a", 0.2978, 0.5999, 0.0346], ["C", "2a", 0.3264, 0.9097, 0.5779], ["C", "2a", 0.3764, 0.8266, 0.4366], ["C", "2a", 0.3617, 0.2759, 0.2092], ["C", "2a", 0.4044, 0.3601, 0.1367], ["C", "2a", 0.4629, 0.8261, 0.5205], ["H", "2a", -0.0067, 0.0593, 0.5943], ["H", "2a", 0.1083, 0.4539, 0.8366], ["H", "2a", 0.139, 0.9976, 0.7347], ["H", "2a", 0.1322, 0.4804, 0.6923], ["H", "2a", 0.1609, 0.5586, 0.5543], ["H", "2a", 0.1257, 0.825, 0.9725], ["H", "2a", 0.1405, 0.2504, 0.3132], ["H", "2a", 0.231, 1.0173, 0.0842], ["H", "2a", 0.2391, 0.5234, 0.9792], ["H", "2a", 0.3315, 0.7745, 0.2667], ["H", "2a", 0.3968, 0.9087, 0.6433], ["H", "2a", 0.3622, 0.2598, 0.4591], ["H", "2a", 0.4266, 0.854, 0.1312], ["H", "2a", 0.4419, 0.8195, 0.8983], ["H", "2a", 0.4861, 0.7605, 0.3933], ["H", "2a", 0.4999, 0.6275, 0.0337], ["O", "2a", 0.1115, 0.218, 0.95], ["N", "2a", 0.0952, 0.1946, 0.8614], ["F", "2a", 0.4823, 0.6455, 0.7655]], "relaxed_in": "r²SCAN+rVV10", "starting_structure": "a measured one from the Crystallography Open Database"}, "values": {"filled_shells": {"C 2p": {"electrons_per_atom": 2.8, "centre_eV": -4.71, "lower_mark_eV": -9.2, "upper_mark_eV": -0.9}, "H 1s": {"electrons_per_atom": 0.7, "centre_eV": -5.5, "lower_mark_eV": -9.6, "upper_mark_eV": -2.8}, "O 2p": {"electrons_per_atom": 4.3, "centre_eV": -3.9, "lower_mark_eV": -8.7, "upper_mark_eV": -1.0}, "N 2p": {"electrons_per_atom": 3.2, "centre_eV": -4.29, "lower_mark_eV": -9.8, "upper_mark_eV": -0.1}, "F 2p": {"electrons_per_atom": 5.2, "centre_eV": -5.96, "lower_mark_eV": -9.1, "upper_mark_eV": -3.2}}, "shares_within_0.3_eV_of_the_valence_band_top_percent": {"C 2p": 72, "N 2p": 16, "O 2p": 5, "F 2p": 2, "H 1s": 1, "the rest": 4}, "shares_within_0.3_eV_of_the_conduction_band_bottom_percent": {"C 2p": 91, "N 2p": 1, "H 1s": 1, "O 2p": 1, "the rest": 6}, "shares_of_the_highest_filled_state_percent": {"C 2p": 52, "N 2p": 27, "O 2p": 11, "F 2p": 4, "H 1s": 1, "the rest": 6}, "shares_of_the_lowest_empty_state_percent": {"C 2p": 91, "N 2p": 1, "H 1s": 1, "the rest": 8}}, "ground_state": {"method": "r²SCAN+rVV10", "program": "our DFT code", "energy_above_hull_meV_per_atom": 263, "magnetic_order": "none"}, "run_times": {"this_property": ["Our DFT code, r²SCAN+rVV10 single point with density of states (74 atoms, 60 k-points, 308-point k-mesh for the density of states): 3.7 min on 16 vCPUs (AMD EPYC)."]}}